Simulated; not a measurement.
{"formula": "K2SrV4O12", "space_group": "P4/nbm", "property": "elastic stiffness", "method": {"name": "r²SCAN, from the stresses under strains of about 1% with the atoms relaxed, at 0 K", "program": "dft", "known_error": "In our tests of r²SCAN on semiconductors and insulators without moments, the bulk modulus was typically 6% from the measured one (167 crystals), and the shear modulus 4%, mostly too high (57)."}, "notes": ["The constants are the independent ones, in Voigt's notation, with x along a and y in the plane of a and b.", "The first three moduli are a polycrystal's, as Hill's means of Reuss's and Voigt's bounds, and they give the sound speeds and the Debye temperature. The hydrostatic bulk modulus is a single crystal's, in the limit of zero pressure. The minimum conductivity is Cahill's estimate of what vibrations alone would carry in the same solid fully disordered, at high temperature, and isn't the crystal's.", "An elastically stable crystal can still have unstable vibrations.", "The remaining notes are on the crystal's structure and ground state.", "In a chromate or an alkali metal's vanadate, the gap in r²SCAN can be too wide, as four were by 15 to 23% in our tests."], "values": {"bulk_modulus_GPa": 43.4, "shear_modulus_GPa": 24.4, "young_modulus_GPa": 61.6, "poisson_ratio": 0.26, "elastically_stable": true, "elastic_constants_GPa": {"C11": 79.0, "C12": 30.1, "C13": 27.7, "C33": 64.3, "C44": 25.9, "C66": 24.9}, "density_g_per_cm3": 2.94, "hydrostatic_bulk_modulus_GPa": 43.2, "bulk_modulus_bounds_GPa": [43.2, 43.7], "shear_modulus_bounds_GPa": [24.2, 24.5], "universal_anisotropy_index": 0.06, "bulk_over_shear_modulus": 1.78, "young_moduli_along_x_y_z_GPa": [62.1, 62.1, 50.2], "linear_compressibilities_along_x_y_z_per_TPa": [6.68, 6.68, 9.8], "longitudinal_sound_speed_km_per_s": 5.08, "transverse_sound_speed_km_per_s": 2.88, "mean_sound_speed_km_per_s": 3.2, "debye_temperature_K": 373, "minimum_lattice_thermal_conductivity_W_per_m_K": 0.92}, "structure": {"origin_choice": 2, "cell": {"a": 10.898, "c": 5.343}, "sites": [["K", "4e", 0, 0, 0], ["Sr", "2a", 0.25, 0.25, 0], ["V", "8l", 0.5301, 0.25, 0.5], ["O", "8m", 0.1259, 0.8741, 0.3958], ["O", "16n", 0.0552, 0.2046, 0.2641]], "relaxed_in": "r²SCAN", "starting_structure": "a measured one from the Crystallography Open Database"}, "ground_state": {"method": "r²SCAN", "program": "dft", "energy_above_hull_meV_per_atom": 0, "magnetic_order": "none"}, "run_times": {"this_property": ["r²SCAN relaxation in a fixed cell for the elastic constants, 5 runs (38 atoms, 32 k-points): from 14 s (1 step) to 46 s (5 steps) on 16 vCPUs, summing to 2.4 min."]}}